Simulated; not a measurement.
{"formula": "FeCo7Ni2", "space_group": "P-1", "property": "relaxed structure and formation energy", "method": {"name": "r²SCAN", "program": "dft", "known_error": "On magnetic metals in our tests, it missed measured formation enthalpies by 0.08 eV per atom and volumes by 2% on average. Its competing phases and elements may have used any of our builds. Put on one zero, their energies agreed within 0.13 meV per atom in nine of ten, but about one magnetic run in fifty ended in another state."}, "notes": ["A learned potential took the relaxation's first steps, and DFT finished it. No distortion of lower symmetry was looked for, except any that an order of spins or orbitals brings, so the crystal may be unstable against one.", "The hull is built from a list of measured and predicted phases of these elements, in the same method. Most of those were relaxed by a learned potential and then loosely by DFT, which in a few left the potential's cell as it was.", "In our tests the cohesive energies of 22 transition metals missed by 0.4 eV per atom on average, and a compound carries its elements' errors in proportion.", "The states at the Fermi level are averaged over about 0.1 eV.", "A label such as Co1 counts that element's sites, in the structure's order.", "The formation energy is relative to ferromagnetic bcc Fe, ferromagnetic fcc Co (lower in r²SCAN than its usual form) and ferromagnetic fcc Ni.", "Our list of phases has no other structure of this formula, so none was compared.", "r²SCAN puts the magnetic metals Cr, Fe and Co too low in energy beside many of their compounds, so one that has been made can seem unstable, most of all where that element is among its competing phases. In our tests, the formation energies of CoSb, Co₂P, Zr₂Co, HfCo₂, FeGe, FeSi and Cr₃Si lay about 0.1 to 0.2 eV per atom above measured ones, but those of Pt's alloys with Cr or Fe (CrPt₃, FePt, FePt₃ and Fe₃Pt) lay about as far below.", "r²SCAN can give a metal moments that are too large, or that the real one lacks, and can choose the wrong order."], "values": {"formation_energy_eV_per_atom": -0.001, "energy_above_hull_meV_per_atom": 59, "cohesive_energy_eV_per_atom": 4.71, "band_gap_eV": 0.0, "states_at_fermi_level_per_eV_per_atom": 0.86, "unenhanced_sommerfeld_coefficient_mJ_per_K2_per_mol_of_atoms": 2.03, "density_g_per_cm3": 9.0, "volume_Å3_per_atom": 10.81, "magnetic_order": "ferromagnetic", "kind_of_order_is_decided_in_this_method": true, "net_moment_μB_per_formula_unit": 16.99, "dimensions_of_bonding": 3, "is_polar": false, "nearest_neighbours_Å": {"Co–Co": 2.44, "Co–Ni": 2.44, "Fe–Ni": 2.48}, "neighbours": {"Fe": "4 Ni (2 at 2.48 and 2 at 2.49 Å) and 8 Co (2 at 2.49, 4 at 2.50 and 2 at 2.51 Å) [cuboctahedron]", "Co1": "10 Co at 2.46 to 2.49 Å and 2 Ni at 2.48 Å [cuboctahedron]", "Co2": "9 Co at 2.44 to 2.51 Å, 2 Ni at 2.46 and 2.49 Å and 1 Fe at 2.51 Å [cuboctahedron]", "Co3": "8 Co at 2.44 to 2.51 Å, 3 Ni (1 at 2.44, 1 at 2.49 and 1 at 2.50 Å) and 1 Fe at 2.50 Å [cuboctahedron]", "Co4": "7 Co at 2.45 to 2.55 Å, 3 Ni (1 at 2.46, 1 at 2.47 and 1 at 2.48 Å) and 2 Fe at 2.49 and 2.50 Å [cuboctahedron]", "Ni": "9 Co at 2.44 to 2.50 Å, 1 Ni at 2.47 Å and 2 Fe at 2.48 and 2.49 Å [cuboctahedron]"}, "lowest_mixture_of_other_formulas": [{"formula": "Co3Ni", "space_group": "P6_3/mmc", "share_of_atoms": 0.8, "formation_energy_eV_per_atom": -0.021, "structure_is_from": "the Materials Project"}, {"formula": "FeCo", "space_group": "Pm-3m", "share_of_atoms": 0.2, "formation_energy_eV_per_atom": -0.219, "structure_is_from": "the Materials Project"}], "energy_above_that_mixture_meV_per_atom": 59}, "structure": {"cell": {"a": 4.314, "b": 4.295, "c": 6.558, "alpha": 109.31, "beta": 102.88, "gamma": 99.27}, "sites": [["Fe", "1a", 0, 0, 0], ["Co", "1f", 0.5, 0, 0.5], ["Co", "2i", 0.1012, 0.2049, 0.6981], ["Co", "2i", 0.2022, 0.4029, 0.4046], ["Co", "2i", 0.3075, 0.6032, 0.102], ["Ni", "2i", 0.3984, 0.8008, 0.7996]], "relaxed_in": "r²SCAN", "before_relaxation": {"source": "a calculated one from the Alexandria database", "space_group": "P-1", "cell": {"a": 4.322, "b": 4.323, "c": 6.6, "alpha": 109.02, "beta": 102.41, "gamma": 99.87}, "sites": [["Fe", "1a", 0, 0, 0], ["Co", "1f", 0.5, 0, 0.5], ["Co", "2i", 0.0988, 0.2025, 0.6986], ["Co", "2i", 0.2021, 0.4041, 0.4048], ["Co", "2i", 0.3037, 0.5988, 0.1016], ["Ni", "2i", 0.3989, 0.8004, 0.7993]]}}, "notes_on_the_results": {"notes": ["The relaxed crystal is itself among the listed phases, one from Alexandria."]}, "run_times": {"relaxation_and_ground_state": ["The learned potential PET-OMat, first guess at the structure, which DFT may not use (10 atoms): 8 s on 4 vCPUs (Intel Xeon).", "r²SCAN single point (10 atoms, 84 k-points, spin-polarised): 22 s on 4 vCPUs (AMD EPYC).", "r²SCAN single point, 52 runs: from 12 s (10 atoms, 486 k-points, light settings) to 2.3 min (20 atoms, 480 k-points, spin-polarised) on 16 vCPUs, summing to 36 min.", "r²SCAN relaxation, 5 runs (spin-polarised): from 33 s (10 atoms, 420 k-points, 2 steps) to 1.7 min (20 atoms, 192 k-points, 8 steps) on 16 vCPUs (AMD EPYC), summing to 6.2 min.", "r²SCAN single point with band energies, 4 runs (10 atoms, 960 k-points, spin-polarised): from 62 s (bands at 279 k-points) to 81 s (bands at 278 k-points) on 16 vCPUs (AMD EPYC), summing to 4.8 min.", "Together these used 13 vCPU-hours."]}}